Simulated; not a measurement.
{"material": "amorphous Si₅₂Al₄₈ oxide", "family": "silicate glasses and oxynitrides", "design": {"base": "Si", "second": "Al", "second_percent": 48, "third": null, "third_percent": 0, "fourth": null, "fourth_percent": 0, "nitrogen": 0}, "nominal_atomic_percent": {"Al": 17.39, "O": 63.77, "Si": 18.84}, "method": "One cell of this glass, which learned potentials quenched from the melt and DFT then relaxed. One cell's values scatter about the glass's. Springs kept the hot anions from pairing. So fast a quench leaves more disorder than a real glass has, and the composition may really crystallise or unmix. VASP then calculated the cells in r²SCAN+rVV10 at one k-point, without spin. A cell counts as relaxed if no force is over 0.15 eV/Å. A learned potential proposes how the ions follow a strain or a field, and directions in which it slides are pinned. That can leave one cell's modulus a fifth too high. The moduli are Voigt's averages, an upper bound. Neighbours are counted within 1.32 times the cation's usual distance to its three nearest anions, and their means are over the cations. The mean bond length averages each kind of bond's median. The formation energy is from the elements' crystals and molecules, whose runs had their own cutoff and k-meshes, with no correction. The electrons' responses are plain r²SCAN's. The spectrum is of independent electrons on a finer mesh, with the empty bands raised by HSE06's shift. Tauc's line is fitted where α is 30,000 to 200,000 per cm, and no gap is given where it ends well below the cells' lowest transitions. The index is at 633 nm, from ε∞ in a finite field, with that spectrum's dispersion.", "check_against_measurements": {"summary": "Against measurements on dense films and bulk glasses of oxides and oxynitrides, this method's mean error, and its root-mean-square error in a change, were: density 1% low and 5% (45 cases); Young's modulus 18% low and 21% (29 cases); index 1% high and 3% (34 cases); dielectric constant κ 3% low and 37% (76 cases); Tauc gap 13% low and 23% (31 cases, and 1 with no value). Over amorphous materials of all sorts, they were 1% high and 2% for 50 bond lengths, and 1% high and 13% for 53 coordination numbers. No formation energy or thermal conductivity was compared.", "properties": {"density": {"bar": "met", "least_change_taken_as_resolved": "12%"}, "Young's modulus": {"bar": "missed, with an error in a change of 21% (23% among films), against a bar of 11% and 64% for predicting no change", "least_change_taken_as_resolved": "26%"}, "refractive index": {"bar": "missed, with an error in a change of 4.1% among films, against a bar of 3.5% and 19% for predicting no change", "least_change_taken_as_resolved": "7%"}, "dielectric constant κ": {"bar": "missed, with an error in a change of 37% (45% among films), against a bar of 15% and 90% for predicting no change", "least_change_taken_as_resolved": "57%"}, "Tauc gap": {"bar": "missed, with an error in a change of 23%, against a bar of 9% and 39% for predicting no change", "least_change_taken_as_resolved": "26%"}, "mean bond length": {"bar": "missed, with an error in a change of 2.7% among films, against a bar of 2% and 22% for predicting no change", "least_change_taken_as_resolved": "4%"}, "mean coordination number": {"bar": "missed, with an error in a change of 13% (15% among films), against a bar of 10% and 69% for predicting no change", "least_change_taken_as_resolved": "17%"}}}, "atoms_in_the_cell": {"Al": 16, "O": 62, "Si": 19}, "density_g_per_cm3": 2.515, "youngs_modulus_gpa": 72.193, "mean_coordination": 4.2, "mean_bond_length_angstrom": 1.707, "formation_energy_ev_per_atom": -3.024, "static_dielectric_constant": 5.395, "refractive_index": 1.536, "tauc_gap_ev": 6.263, "bulk_modulus_gpa": 50.192, "shear_modulus_gpa": 28.642, "electronic_dielectric_constant": 2.331, "hse06_gap_between_levels_at_gamma_ev": 5.811, "failures": [], "structure_from_the_learned_potential": {"cubic_cell_side_angstrom": 10.914, "positions_angstrom": {"Al": [[1.777, 3.787, 5.617], [2.492, 10.595, 1.797], [3.722, 2.736, 1.134], [6.212, 3.809, 10.896], [1.037, 3.475, 2.847], [4.71, 8.302, 2.205], [3.917, 6.857, 7.89], [8.254, 7.196, 3.669], [3.212, 8.95, 6.498], [7.929, 9.63, 4.717], [1.602, 0.475, 4.792], [5.719, 7.898, 5.249], [4.205, 5.695, 1.178], [7.354, 6.036, 0.969], [8.855, 3.492, 10.221], [3.674, 2.34, 4.161]], "O": [[9.847, 3.999, 8.926], [1.198, 7.133, 2.935], [7.947, 9.95, 0.34], [3.019, 1.129, 1.093], [3.101, 4.504, 0.56], [0.094, 6.191, 8.035], [8.091, 2.047, 7.205], [4.082, 9.939, 2.577], [3.412, 7.235, 1.581], [3.351, 9.035, 4.794], [5.601, 3.031, 1.549], [5.546, 8.331, 0.716], [2.813, 3.013, 2.753], [5.308, 1.798, 3.747], [6.178, 3.865, 6.839], [3.639, 9.534, 10.122], [3.694, 3.672, 5.446], [2.301, 7.662, 7.433], [0.677, 4.294, 1.343], [7.908, 4.479, 0.428], [5.562, 1.725, 8.065], [5.325, 7.417, 3.571], [9.587, 0.413, 2.149], [1.376, 10.351, 6.162], [7.888, 10.542, 6.18], [10.443, 2.647, 2.959], [8.39, 7.362, 0.677], [1.072, 4.774, 4.222], [1.35, 6.593, 0.297], [4.394, 7.152, 9.498], [4.711, 2.921, 10.323], [5.82, 9.773, 4.67], [9.759, 6.387, 3.817], [3.398, 0.584, 4.565], [7.529, 7.871, 5.154], [3.366, 1.07, 9.338], [1.085, 10.701, 3.181], [9.345, 2.297, 0.433], [5.732, 5.535, 0.338], [9.698, 9.84, 4.317], [8.05, 0.024, 8.836], [5.474, 5.809, 5.279], [7.19, 3.288, 9.356], [1.342, 10.372, 8.811], [7.179, 6.09, 2.769], [7.823, 2.174, 2.667], [7.845, 8.781, 2.832], [1.621, 2.229, 4.852], [4.718, 7.896, 6.7], [4.502, 5.169, 2.78], [1.374, 4.521, 9.6], [3.975, 5.231, 7.398], [0.976, 3.955, 7.087], [10.142, 8.983, 1.786], [5.931, 0.577, 10.368], [3.669, 10.178, 7.572], [6.214, 9.132, 9.331], [10.157, 0.395, 7.397], [10.772, 8.693, 7.425], [1.784, 9.147, 1.184], [0.735, 6.966, 5.55], [6.468, 4.067, 3.912]], "Si": [[0.303, 4.607, 8.387], [4.89, 1.519, 9.522], [4.87, 4.595, 6.245], [4.322, 10.187, 4.205], [6.791, 2.749, 7.831], [4.936, 8.523, 10.137], [7.064, 10.368, 9.96], [8.563, 8.822, 1.322], [0.41, 6.33, 4.098], [0.685, 7.345, 7.118], [6.368, 2.748, 2.997], [2.963, 10.476, 8.967], [9.319, 1.996, 2.016], [1.783, 7.594, 1.494], [0.415, 10.222, 7.476], [8.525, 0.472, 7.351], [1.541, 4.967, 0.208], [5.784, 5.568, 3.626], [10.385, 10.177, 2.903]]}}, "structure_relaxed_by_dft": {"cubic_cell_side_angstrom": 10.892, "positions_angstrom": {"Al": [[1.771, 3.77, 5.609], [2.5, 10.579, 1.789], [3.718, 2.74, 1.133], [6.207, 3.799, 10.871], [1.038, 3.472, 2.838], [4.715, 8.295, 2.198], [3.883, 6.856, 7.882], [8.241, 7.172, 3.657], [3.172, 8.953, 6.48], [7.915, 9.595, 4.703], [1.605, 0.455, 4.792], [5.704, 7.867, 5.259], [4.203, 5.69, 1.158], [7.355, 6.016, 0.962], [8.841, 3.457, 10.212], [3.656, 2.331, 4.16]], "O": [[9.822, 3.968, 8.915], [1.226, 7.118, 2.936], [7.942, 9.94, 0.328], [3.028, 1.131, 1.082], [3.093, 4.496, 0.556], [0.073, 6.174, 8.031], [8.072, 2.059, 7.164], [4.084, 9.925, 2.57], [3.422, 7.233, 1.562], [3.344, 9.008, 4.775], [5.591, 3.032, 1.548], [5.556, 8.326, 0.714], [2.805, 3.009, 2.748], [5.293, 1.799, 3.75], [6.163, 3.889, 6.841], [3.642, 9.534, 10.116], [3.683, 3.667, 5.434], [2.273, 7.658, 7.426], [0.665, 4.292, 1.342], [7.907, 4.457, 0.435], [5.541, 1.728, 8.032], [5.314, 7.402, 3.566], [9.549, 0.394, 2.196], [1.397, 10.293, 6.159], [7.88, 10.537, 6.143], [10.435, 2.631, 2.966], [8.377, 7.347, 0.664], [1.075, 4.759, 4.214], [1.347, 6.586, 0.291], [4.372, 7.142, 9.49], [4.703, 2.93, 10.298], [5.821, 9.748, 4.662], [9.748, 6.369, 3.781], [3.396, 0.576, 4.565], [7.514, 7.843, 5.141], [3.344, 1.088, 9.31], [1.092, 10.669, 3.183], [9.329, 2.257, 0.442], [5.733, 5.526, 0.33], [9.7, 9.767, 4.331], [8.044, 0.036, 8.802], [5.451, 5.812, 5.274], [7.182, 3.262, 9.342], [1.336, 10.346, 8.8], [7.163, 6.077, 2.755], [7.81, 2.176, 2.679], [7.832, 8.767, 2.824], [1.627, 2.206, 4.86], [4.684, 7.888, 6.692], [4.479, 5.165, 2.764], [1.371, 4.508, 9.579], [3.936, 5.229, 7.386], [0.961, 3.941, 7.068], [10.133, 8.958, 1.779], [5.924, 0.586, 10.339], [3.67, 10.161, 7.564], [6.203, 9.119, 9.292], [10.149, 0.413, 7.36], [10.719, 8.678, 7.417], [1.783, 9.139, 1.18], [0.723, 6.956, 5.543], [6.444, 4.073, 3.914]], "Si": [[0.293, 4.588, 8.371], [4.873, 1.527, 9.497], [4.845, 4.597, 6.24], [4.323, 10.164, 4.2], [6.776, 2.751, 7.809], [4.933, 8.513, 10.117], [7.057, 10.355, 9.925], [8.552, 8.808, 1.309], [0.419, 6.315, 4.088], [0.66, 7.33, 7.113], [6.354, 2.748, 3.0], [2.956, 10.463, 8.955], [9.303, 1.978, 2.031], [1.793, 7.586, 1.487], [0.408, 10.198, 7.467], [8.515, 0.487, 7.316], [1.534, 4.96, 0.206], [5.757, 5.575, 3.616], [10.375, 10.134, 2.916]]}}, "run_times": ["melt and quench on the learned potential PET-MAD-S 1.6 (with VASP's single points, to correct its pressure), 2 runs (102 atoms): 4,038 to 8,726 s each on 4 vCPUs (AMD EPYC, Intel Xeon).", "r²SCAN+rVV10 relaxation in VASP, 6 runs (97 to 102 atoms): 244 to 428 s each on 16 vCPUs (AMD EPYC, Intel Xeon).", "r²SCAN response to a field in VASP, 4 runs (97 to 102 atoms): 554 to 1,628 s each on 16 vCPUs (AMD EPYC, Intel Xeon).", "r²SCAN+rVV10 force constants in VASP, 4 runs (97 to 102 atoms): 451 to 645 s each on 16 vCPUs (AMD EPYC, Intel Xeon).", "r²SCAN+rVV10 elastic constants in VASP, with no result: 1,181 s on 16 vCPUs (AMD EPYC).", "HSE06 levels in VASP, 4 runs (97 to 102 atoms): 114 to 128 s each on 16 vCPUs (AMD EPYC, Intel Xeon).", "r²SCAN optical spectrum in VASP, 4 runs (97 to 102 atoms): 387 to 693 s each on 16 vCPUs (AMD EPYC, Intel Xeon).", "melt and quench on the learned potential PET-MAD-S 1.6, 4 runs (97 to 102 atoms): 3,425 to 6,563 s each on 4 vCPUs (AMD EPYC, Intel Xeon).", "r²SCAN response to a field in VASP (again, by damped steps, as the Born charges had missed their sum rule), 3 runs (97 to 102 atoms): 1,626 to 2,547 s each on 16 vCPUs (AMD EPYC).", "r²SCAN+rVV10 elastic constants in VASP, 5 runs (97 to 102 atoms): 602 to 1,305 s each on 16 vCPUs (AMD EPYC, Intel Xeon)."]}